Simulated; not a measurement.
{"formula": "La2Fe2In", "space_group": "Immm", "property": "magnetic ground state among collinear orders", "method": {"name": "r²SCAN", "program": "dft", "known_error": "On metals of V to Ni other than oxides and halides in our tests, it told rightly whether a magnet has a net moment or is an antiferromagnet in 82 of 96, made strong magnets' net moments 14% too large on average, and gave moments to 13 of 22 that have no magnetic order. Its competing phases and elements may have used any of our builds. Put on one zero, their energies agreed within 0.13 meV per atom in nine of ten, but about one magnetic run in fifty ended in another state."}, "notes": ["The moments are spins alone, and a site's is that within a sphere whose radius is about 0.4 of its atom's shortest bond.", "r²SCAN puts the magnetic metals Cr, Fe and Co too low in energy beside many of their compounds, so one that has been made can seem unstable, most of all where that element is among its competing phases.", "Plain r²SCAN's moments in the antiferromagnetic metals that we tested were about right where the measured ones are large, but 1 to 2 μB too high where those are about 2 μB or less. Plain r²SCAN also gives moments, small or large, to many metals that have no magnetic order."], "caution": "Some of these results are doubtful; see the notes after them.", "values": {"magnetic_order": "antiferromagnetic", "kind_of_order_is_decided_in_this_method": true, "net_moment_μB_per_formula_unit": 0.0, "site_moments_μB": {"Fe": [2.81, -2.81]}, "list_of_orders": [{"order": "parallel spins", "energy_meV_per_magnetic_atom": 0}, {"order": "the ground state's order (spins opposed in none of the Fe–Fe pairs at 2.40 Å, all at 3.34 Å, all at 4.61 Å and half at 5.12 Å)", "energy_meV_per_magnetic_atom": 16.7}, {"order": "spins opposed in none of the Fe–Fe pairs at 2.40 Å, none at 3.34 Å, none at 4.61 Å and all at 5.12 Å", "energy_meV_per_magnetic_atom": 20}, {"order": "spins opposed in none of the Fe–Fe pairs at 2.40 Å, all at 3.34 Å, none at 4.61 Å and half at 5.12 Å", "energy_meV_per_magnetic_atom": 28}, {"order": "spins opposed in all of the Fe–Fe pairs at 2.40 Å, none at 3.34 Å, none at 4.61 Å and half at 5.12 Å", "energy_meV_per_magnetic_atom": 156}]}, "structure": {"cell": {"a": 4.487, "b": 5.752, "c": 9.386}, "sites": [["La", "4i", 0, 0, 0.3004], ["Fe", "4g", 0, 0.2829, 0], ["In", "2b", 0, 0.5, 0.5]], "relaxed_in": "r²SCAN", "starting_structure": "a guess, made by putting other elements into a known structure and scaling its cell"}, "ground_state": {"method": "r²SCAN", "program": "dft", "energy_above_hull_meV_per_atom": 267}, "notes_on_the_results": {"notes": ["By their coarse meshes of k-points, the list's energies can be several meV off.", "Another structure of this formula, one built by analogy with a form of La₂Ni₂In, in space group Pbam, lies 23 meV per atom below the crystal.", "Spins are parallel out to 2.50 Å, and opposed in all of the Fe–Fe pairs at 3.25 Å and in all at 4.49 Å. The spins form (110) layers 1.5 to 2.0 Å apart, two up and two down.", "This is the lowest state found from 12 collinear starts. The list's distances and energies, per Fe, are from rougher runs with fewer k-points, on the structure relaxed from parallel spins. With the two compared states relaxed and with the full k-points, this state lies 12.7 meV per Fe below parallel spins. The list leaves out further states, from +33 up.", "In its magnetic order, a distortion strains the crystal by up to 0.6%, which is averaged out in the structure that is given."]}}